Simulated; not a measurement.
{"formula": "Mg6RhBi2", "space_group": "P-62m", "property": "plasma frequency and Fermi velocity", "method": {"name": "r²SCAN", "program": "The DFT code and BoltzTraP2 26.3.1", "known_error": "In our tests on 28 metals, its plasma frequencies missed the measured ones by 13% in the median and were mostly too high, most of all in the magnets Fe and FeSn, at 1.7 and 2.6 times the measured."}, "notes": ["BoltzTraP2 interpolated the bands from 228 irreducible k-points. The sums over the Fermi surface are at 300 K, without spin–orbit coupling. The plasma frequency is Drude's, unscreened. All electrons are taken to have one mean free path λ, which isn't calculated. Correlations that make electrons heavier are left out."], "values": {"plasma_frequency_eV": 4.24, "rms_fermi_velocity_1e5_m_per_s": 6.26, "resistivity_times_mean_free_path_1e-16_ohm_m2": 17.9, "lowest_plasma_frequency_eV": 4.1, "highest_plasma_frequency_eV": 4.51, "resistivity_times_mean_free_path_along_best_axis_1e-16_ohm_m2": 15.9, "resistivity_times_mean_free_path_along_worst_axis_1e-16_ohm_m2": 19.1}, "structure": {"cell": {"a": 7.509, "c": 4.21}, "sites": [["Mg", "3f", 0.3612, 0, 0], ["Mg", "3g", 0.7706, 0, 0.5], ["Rh", "1a", 0, 0, 0], ["Bi", "2d", "1/3", "2/3", 0.5]], "relaxed_in": "r²SCAN", "starting_structure": "a calculated one from the Alexandria database"}, "ground_state": {"method": "r²SCAN", "program": "dft", "energy_above_hull_meV_per_atom": 42, "magnetic_order": "none"}, "notes_on_the_results": {"notes": ["The plasma frequency is 4.10 eV in the ab plane and 4.51 along c, with a root mean square of 4.24. On their own k-mesh, these sums have 0.40 states per eV and atom at the Fermi level.", "The resistivity times λ is 19.1 × 10⁻¹⁶ Ω m² in the ab plane and 15.9 along c, with a harmonic mean of 17.9.", "The remaining notes are on the crystal's structure and ground state.", "Another structure of this formula, one from Alexandria in space group P-62m too, with much the same sites, lies 13 meV per atom below the crystal."]}, "run_times": {"this_property": ["r²SCAN single point with band energies (9 atoms, 270 k-points, bands at 42 k-points): 27 s on 4 vCPUs (AMD EPYC).", "r²SCAN single point with band energies, 4 runs (9 atoms, 270 k-points): from 7 s (bands at 228 k-points) to 23 s (bands at 320 k-points) on 16 vCPUs (AMD EPYC), summing to 62 s.", "BoltzTraP2, band interpolation and Boltzmann transport, 3 runs (9 atoms): from 6 s (5 bands, 42 irreducible k-points) to 9 s (7 bands, 228 irreducible k-points) on 4 vCPUs (Intel Xeon), summing to 24 s.", "Together these used 20 vCPU-minutes."]}}